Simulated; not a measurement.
{"material": "amorphous Si₅₆H₄₄ at 1.968 g/cm³", "family": "covalent amorphous films", "design": {"base": "Si", "second": "H", "second_percent": 44, "third": null, "third_percent": 0, "fourth": null, "fourth_percent": 0, "packing": 95}, "nominal_atomic_percent": {"H": 44.0, "Si": 56.0}, "method": "One cell of this glass, which learned potentials quenched from the melt and DFT then relaxed. One cell's values scatter about the glass's. Springs hindered gas molecules from forming while it was hot, and where there is Si they also hinder any O from bonding to C or H. The density is an input. So fast a quench leaves far more dangling bonds than a real film has, and the composition may really crystallise or unmix. VASP then calculated the cells in r²SCAN+rVV10 at one k-point, without spin. A cell counts as relaxed if no force is over 0.15 eV/Å. A learned potential proposes how the ions follow a strain or a field, and directions in which it slides are pinned. That can leave one cell's modulus a fifth too high. The moduli are Voigt's averages, an upper bound. Neighbours are counted within 0.4 Å of the sum of their covalent radii but not across four-membered rings, and their means are over the atoms other than hydrogen. The mean bond length averages each kind of bond's median, and leaves out bonds to hydrogen. The formation energy is from the elements' crystals and molecules, whose runs had their own cutoff and k-meshes, with no correction. The electrons' responses are plain r²SCAN's. The spectrum is of independent electrons on a finer mesh, with the empty bands raised by HSE06's shift. The index is at 633 nm, from ε∞ in a finite field, with that spectrum's dispersion. A defect's absorption can pull a cell's index below √ε∞.", "check_against_measurements": {"summary": "Against measurements on deposited films, at their measured densities, this method's mean error, and its root-mean-square error in a change, were: Young's modulus 15% high and 31% (9 cases, and 4 with no value); index 31% high and 76% (10 cases, and 7 with no value); dielectric constant κ 4% low and 23% (13 cases, and 1 with no value). Over amorphous materials of all sorts, they were 1% high and 2% for 50 bond lengths, and 1% high and 13% for 53 coordination numbers. The index did no better than predicting no change. No formation energy or thermal conductivity was compared.", "properties": {"Young's modulus": {"bar": "missed, with an error in a change of 31%, against a bar of 22% and 143% for predicting no change", "least_change_taken_as_resolved": "37%"}, "dielectric constant κ": {"bar": "missed, with an error in a change of 23%, against a bar of 15% and 40% for predicting no change", "least_change_taken_as_resolved": "27%"}, "mean bond length": {"bar": "missed, with an error in a change of 2.7% among films, against a bar of 2% and 22% for predicting no change", "least_change_taken_as_resolved": "4%"}, "mean coordination number": {"bar": "missed, with an error in a change of 13% (15% among films), against a bar of 10% and 69% for predicting no change", "least_change_taken_as_resolved": "17%"}}, "failed": {"refractive index": "an error in a change of 76%, against a bar of 3.5% and 18% for predicting no change"}}, "atoms_in_the_cell": {"H": 64, "Si": 81}, "density_g_per_cm3": 1.968, "youngs_modulus_gpa": 67.592, "mean_coordination": 4.0, "mean_bond_length_angstrom": 2.324, "formation_energy_ev_per_atom": 0.173, "pressure_gpa": 3.877, "bulk_modulus_gpa": 49.975, "shear_modulus_gpa": 26.515, "failures": [], "structure_from_the_learned_potential": {"cubic_cell_side_angstrom": 12.544, "positions_angstrom": {"H": [[3.448, 7.411, 4.197], [6.507, 5.039, 5.287], [1.656, 12.174, 2.479], [10.04, 6.516, 6.961], [5.9, 8.327, 11.407], [8.864, 5.326, 5.34], [4.105, 4.877, 4.833], [10.816, 4.56, 2.765], [0.027, 4.569, 12.222], [1.362, 4.308, 9.807], [11.069, 2.752, 0.556], [2.339, 2.62, 4.228], [12.064, 2.285, 9.227], [8.243, 9.475, 11.074], [2.543, 3.083, 6.314], [1.713, 9.424, 1.086], [1.044, 11.357, 4.962], [11.52, 5.456, 10.739], [3.362, 7.436, 8.359], [3.321, 6.179, 10.734], [7.177, 9.179, 9.282], [5.305, 10.235, 8.192], [5.23, 3.117, 5.714], [10.944, 5.408, 0.415], [7.689, 4.244, 2.18], [5.712, 7.001, 5.974], [1.923, 5.168, 5.768], [10.246, 5.962, 8.762], [9.492, 8.369, 9.28], [8.413, 9.511, 5.685], [1.425, 6.511, 2.973], [6.619, 12.285, 3.288], [6.584, 8.68, 7.289], [3.481, 9.834, 11.974], [9.369, 5.378, 11.194], [1.571, 1.702, 1.726], [8.507, 5.639, 3.028], [5.683, 11.678, 6.25], [12.352, 7.164, 9.066], [12.153, 6.599, 1.99], [9.81, 2.756, 3.422], [1.577, 7.025, 10.132], [11.885, 7.804, 10.968], [1.586, 5.893, 8.088], [6.236, 7.333, 9.505], [12.018, 1.732, 11.21], [3.63, 8.249, 10.385], [11.307, 6.4, 4.44], [5.676, 3.944, 7.605], [12.164, 2.617, 2.615], [7.548, 5.765, 7.346], [2.502, 9.759, 4.257], [12.476, 0.714, 3.49], [5.647, 6.611, 3.672], [8.102, 7.606, 6.227], [4.864, 5.855, 8.694], [8.086, 5.878, 9.308], [2.586, 4.522, 3.17], [0.609, 8.321, 2.681], [11.53, 4.992, 6.127], [0.915, 7.214, 5.668], [3.459, 6.81, 6.081], [0.98, 7.175, 0.782], [8.658, 5.617, 0.874]], "Si": [[8.642, 8.11, 11.526], [4.708, 3.33, 2.005], [5.49, 8.418, 6.338], [5.981, 11.072, 0.084], [10.906, 11.401, 5.56], [12.35, 8.484, 8.391], [3.617, 3.306, 9.757], [4.663, 7.694, 3.398], [10.943, 6.689, 1.159], [4.306, 1.952, 0.206], [12.029, 3.911, 3.31], [2.178, 8.257, 10.684], [3.15, 4.9, 11.46], [12.073, 9.095, 3.322], [8.115, 11.827, 0.337], [9.558, 7.802, 6.389], [1.362, 5.09, 2.575], [10.35, 2.266, 6.869], [7.249, 11.0, 3.695], [6.606, 10.461, 8.853], [6.432, 4.855, 11.684], [4.131, 7.462, 1.195], [3.368, 8.544, 7.374], [7.242, 6.585, 10.295], [3.727, 12.072, 9.952], [5.967, 11.931, 10.493], [4.689, 5.256, 0.633], [10.925, 8.292, 11.988], [1.154, 8.427, 6.501], [2.045, 8.132, 0.439], [9.335, 1.344, 3.299], [3.367, 5.337, 6.031], [9.119, 6.912, 2.594], [7.14, 1.375, 10.188], [8.603, 10.98, 5.568], [3.521, 2.021, 3.565], [7.441, 1.956, 4.472], [5.545, 2.833, 10.937], [7.906, 8.3, 1.195], [2.305, 1.339, 9.499], [9.975, 11.387, 8.813], [4.413, 4.622, 8.005], [0.81, 4.682, 8.475], [8.229, 1.397, 1.292], [1.964, 2.213, 0.385], [10.172, 9.143, 8.184], [11.336, 10.603, 12.403], [1.147, 3.023, 6.831], [10.521, 7.661, 4.282], [9.758, 11.836, 11.14], [6.908, 1.248, 7.913], [6.936, 3.0, 2.448], [1.363, 4.459, 0.301], [8.679, 10.329, 1.979], [0.244, 10.127, 5.213], [10.685, 2.826, 9.079], [2.96, 11.23, 11.962], [1.038, 10.0, 9.62], [0.814, 1.118, 11.268], [9.46, 1.578, 10.632], [4.281, 12.31, 0.95], [5.012, 0.345, 6.821], [7.698, 4.915, 6.156], [5.802, 8.75, 0.287], [11.179, 12.542, 3.584], [9.667, 2.67, 0.075], [1.123, 0.82, 7.5], [5.222, 1.774, 5.079], [10.965, 10.74, 2.139], [2.906, 10.557, 8.406], [11.82, 3.623, 5.611], [3.066, 12.394, 2.895], [8.017, 11.786, 7.646], [8.646, 4.673, 12.286], [11.228, 5.048, 9.354], [0.726, 11.366, 11.473], [8.1, 2.689, 6.542], [5.439, 9.67, 4.374], [11.348, 0.184, 7.393], [2.861, 12.005, 6.624], [3.447, 10.871, 4.584]]}}, "structure_relaxed_by_dft": {"cubic_cell_side_angstrom": 12.544, "positions_angstrom": {"H": [[3.467, 7.422, 4.21], [6.508, 5.001, 5.246], [1.573, 12.192, 2.416], [10.093, 6.532, 6.979], [5.932, 8.372, 11.419], [8.879, 5.315, 5.383], [4.218, 4.846, 4.778], [10.784, 4.544, 2.756], [12.524, 4.498, 12.144], [1.424, 4.362, 9.746], [11.069, 2.773, 0.558], [2.44, 2.656, 4.328], [12.076, 2.253, 9.224], [8.255, 9.482, 11.117], [2.5, 3.028, 6.359], [1.647, 9.447, 1.058], [1.026, 11.356, 5.158], [11.51, 5.489, 10.751], [3.435, 7.453, 8.376], [3.347, 6.19, 10.71], [7.403, 9.178, 9.302], [5.309, 9.935, 8.439], [5.293, 3.026, 5.608], [10.982, 5.41, 0.463], [7.745, 4.273, 2.203], [5.692, 7.032, 5.866], [1.979, 5.055, 5.613], [10.217, 5.928, 8.748], [9.527, 8.351, 9.285], [8.367, 9.473, 5.625], [1.405, 6.503, 2.921], [6.619, 12.293, 3.194], [6.61, 8.704, 7.2], [3.474, 9.854, 12.031], [9.355, 5.423, 11.213], [1.61, 1.795, 1.747], [8.523, 5.656, 3.097], [5.58, 11.569, 6.438], [12.31, 7.202, 9.119], [12.151, 6.702, 2.029], [9.864, 2.74, 3.452], [1.648, 7.084, 10.033], [11.909, 7.807, 10.979], [1.506, 5.926, 7.946], [6.176, 7.35, 9.509], [12.028, 1.795, 11.231], [3.681, 8.339, 10.398], [11.323, 6.367, 4.427], [5.629, 3.778, 7.547], [12.15, 2.57, 2.615], [7.456, 5.797, 7.33], [2.462, 9.792, 4.314], [12.502, 0.691, 3.593], [5.705, 6.718, 3.58], [8.129, 7.593, 6.19], [4.956, 5.785, 8.584], [8.055, 5.875, 9.293], [2.559, 4.473, 3.048], [0.716, 8.327, 2.763], [11.515, 5.025, 6.104], [0.896, 7.163, 5.702], [3.479, 6.743, 6.066], [0.95, 7.173, 0.719], [8.666, 5.6, 0.912]], "Si": [[8.637, 8.099, 11.536], [4.741, 3.383, 2.05], [5.48, 8.442, 6.282], [5.967, 11.079, 0.172], [10.852, 11.375, 5.589], [12.351, 8.505, 8.414], [3.61, 3.305, 9.744], [4.644, 7.746, 3.364], [10.943, 6.705, 1.183], [4.33, 2.013, 0.241], [12.009, 3.884, 3.284], [2.215, 8.306, 10.652], [3.131, 4.914, 11.434], [12.148, 9.085, 3.377], [8.111, 11.846, 0.372], [9.581, 7.805, 6.392], [1.321, 5.079, 2.513], [10.349, 2.292, 6.871], [7.232, 11.019, 3.667], [6.624, 10.372, 8.946], [6.415, 4.881, 11.68], [4.076, 7.491, 1.172], [3.384, 8.548, 7.371], [7.212, 6.606, 10.275], [3.742, 12.062, 9.947], [5.992, 11.895, 10.549], [4.66, 5.277, 0.629], [10.919, 8.266, 11.986], [1.166, 8.374, 6.533], [1.997, 8.162, 0.399], [9.384, 1.33, 3.316], [3.405, 5.277, 5.946], [9.123, 6.926, 2.625], [7.136, 1.359, 10.195], [8.546, 10.952, 5.569], [3.533, 2.018, 3.55], [7.508, 1.945, 4.491], [5.544, 2.839, 10.93], [7.913, 8.294, 1.207], [2.296, 1.329, 9.51], [9.902, 11.391, 8.804], [4.416, 4.554, 7.939], [0.787, 4.718, 8.442], [8.242, 1.431, 1.321], [1.983, 2.259, 0.38], [10.167, 9.145, 8.185], [11.322, 10.582, 12.411], [1.1, 3.018, 6.858], [10.564, 7.652, 4.298], [9.725, 11.815, 11.146], [6.87, 1.254, 7.915], [6.974, 3.042, 2.499], [1.315, 4.48, 0.234], [8.712, 10.327, 1.994], [0.213, 10.108, 5.312], [10.701, 2.817, 9.09], [2.945, 11.248, 11.956], [1.047, 10.049, 9.604], [0.807, 1.141, 11.292], [9.468, 1.566, 10.63], [4.249, 12.354, 0.945], [4.985, 0.347, 6.834], [7.675, 4.92, 6.163], [5.801, 8.753, 0.313], [11.205, 12.508, 3.606], [9.67, 2.69, 0.062], [1.07, 0.821, 7.526], [5.286, 1.658, 5.001], [11.012, 10.699, 2.164], [2.91, 10.59, 8.364], [11.816, 3.651, 5.598], [2.979, 12.419, 2.861], [7.916, 11.751, 7.643], [8.629, 4.694, 12.291], [11.218, 5.045, 9.37], [0.707, 11.382, 11.481], [8.089, 2.7, 6.577], [5.394, 9.734, 4.342], [11.296, 0.186, 7.404], [2.806, 12.075, 6.603], [3.401, 10.931, 4.568]]}}, "run_times": ["melt and quenches on learned NEPs in LAMMPS, and an anneal on PET-MAD-S 1.6, 6 runs (145 to 146 atoms): 6,399 to 7,099 s each on 4 vCPUs (AMD EPYC).", "r²SCAN+rVV10 relaxation in VASP, 6 runs (145 to 146 atoms): 216 to 1,319 s each on 16 vCPUs (AMD EPYC, Intel Xeon).", "r²SCAN response to a field in VASP, with no result: 45 s on 16 vCPUs (AMD EPYC).", "r²SCAN+rVV10 elastic constants in VASP, 6 runs (145 to 146 atoms): 608 to 1,052 s each on 16 vCPUs (AMD EPYC, Intel Xeon).", "HSE06 levels in VASP, 4 runs (145 to 146 atoms): 64 to 109 s each on 16 vCPUs (AMD EPYC).", "r²SCAN optical spectrum in VASP, 4 runs (145 to 146 atoms): 224 to 513 s each on 16 vCPUs (AMD EPYC, Intel Xeon).", "r²SCAN response to a field in VASP, 3 runs (145 to 146 atoms): 485 to 2,335 s each on 16 vCPUs (AMD EPYC).", "r²SCAN+rVV10 force constants in VASP, 3 runs (145 to 146 atoms): 471 to 716 s each on 16 vCPUs (AMD EPYC, Intel Xeon)."]}